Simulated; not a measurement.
{"material": "amorphous Ta₈₀P₂₀", "nominal_atomic_percent": {"P": 20.0, "Ta": 80.0}, "how_its_cells_were_made": "The learned potential PET-MAD-S 1.6 cooled 6 melts of about 100 atoms (starting temperature 3300 to 3500 K) at 36 to 38 K/ps, with its pressure corrected to DFT's, to 45% of their starting temperature, and then to 300 K in a few ps. VASP, in r²SCAN at one k-point, without spin, then relaxed each glass's atoms and volume at 0 K. So fast a quench leaves more disorder than a real glass has, and the composition may really crystallise or unmix.", "cell": "Number 1 of 6. One cell's values scatter about the glass's.", "atoms_in_the_cell": {"P": 20, "Ta": 80}, "structure": {"method": "A learned potential's quench, relaxed in r²SCAN by VASP.", "cubic_cell_side_angstrom": 11.985, "positions_angstrom": {"P": [[4.43, 7.33, 4.65], [10.92, 4.73, 8.81], [7.74, 10.95, 9.07], [6.72, 1.58, 3.19], [0.97, 5.76, 0.25], [10.06, 2.33, 1.87], [4.19, 9.78, 8.03], [6.51, 10.34, 0.89], [0.74, 10.34, 2.65], [11.5, 8.42, 8.78], [0.16, 0.36, 9.89], [2.82, 6.56, 8.98], [7.87, 6.74, 9.64], [3.9, 0.44, 11.26], [5.85, 1.7, 7.03], [4.65, 11.97, 5.2], [2.01, 9.36, 11.68], [10.18, 0.69, 6.57], [7.51, 7.15, 1.71], [3.78, 3.67, 10.11]], "Ta": [[10.22, 10.96, 4.58], [2.36, 10.98, 9.7], [3.21, 4.25, 0.57], [4.28, 4.87, 5.44], [1.89, 8.86, 7.68], [11.21, 8.61, 6.37], [11.8, 11.02, 7.7], [3.54, 2.22, 5.92], [9.66, 0.6, 9.17], [0.81, 5.78, 2.75], [2.18, 3.01, 3.4], [6.59, 8.52, 8.39], [11.13, 2.85, 10.25], [3.27, 7.18, 0.53], [10.8, 3.41, 6.74], [11.84, 0.76, 2.86], [6.91, 5.94, 7.0], [3.56, 5.82, 2.95], [1.05, 10.23, 5.13], [10.5, 10.38, 1.54], [9.2, 9.02, 9.51], [5.98, 11.29, 7.32], [5.49, 11.18, 3.01], [3.76, 9.6, 5.39], [5.36, 8.35, 2.41], [6.56, 3.23, 5.14], [2.68, 11.69, 6.9], [8.07, 5.46, 11.84], [4.37, 7.19, 7.21], [8.78, 7.68, 5.25], [8.61, 0.26, 2.17], [2.67, 11.9, 3.62], [11.35, 8.33, 3.57], [1.38, 11.63, 0.52], [4.07, 1.43, 8.89], [5.48, 10.82, 10.21], [3.3, 1.46, 1.44], [10.52, 4.55, 0.58], [8.82, 4.69, 5.21], [8.47, 11.01, 11.51], [9.41, 8.08, 0.36], [9.3, 1.84, 4.4], [6.41, 8.87, 5.31], [6.92, 1.29, 9.54], [0.66, 2.93, 1.05], [6.12, 0.9, 0.68], [1.16, 7.58, 10.37], [4.02, 10.29, 0.71], [11.17, 6.05, 5.18], [1.81, 7.24, 5.26], [2.96, 4.41, 7.8], [7.33, 11.87, 4.98], [1.93, 1.95, 10.78], [11.18, 3.67, 3.63], [8.52, 2.26, 11.69], [10.86, 0.75, 0.04], [8.15, 9.29, 2.96], [7.92, 3.71, 2.27], [11.47, 10.03, 10.77], [0.49, 1.28, 5.46], [6.63, 6.01, 3.87], [10.63, 6.49, 10.49], [3.91, 8.49, 10.1], [9.64, 6.22, 2.74], [1.33, 4.24, 5.56], [8.23, 2.21, 7.18], [4.98, 3.38, 2.72], [5.4, 5.96, 10.01], [0.18, 8.06, 0.99], [1.19, 1.81, 8.03], [2.55, 8.64, 2.92], [8.42, 4.09, 9.27], [8.69, 10.17, 6.85], [5.6, 3.8, 8.17], [0.55, 6.2, 7.7], [6.44, 8.22, 11.54], [5.63, 5.66, 1.06], [1.38, 4.67, 10.12], [5.97, 3.41, 11.4], [9.59, 6.59, 7.69]]}}, "density": {"method": "The volume that VASP's r²SCAN gave after the learned potential's quench.", "known_error": "Against 31 measured amorphous metals it was 3% high on average, and its root-mean-square error in a change was 9%.", "g_per_cm3": 14.6}, "resistivity": {"method": "Calculated by the Kubo–Greenwood formula, in r²SCAN without spin, by our plane-wave PAW DFT code, at 500 eV on a shifted 3×3×3 mesh. The formula's delta function is broadened to a half-width of 0.1 eV at 1/e of its height. The conductivity is averaged over the axes. The structure is VASP's relaxed one, with no thermal motion, so the temperature enters only by the Fermi function. Spin–orbit coupling, localisation beyond the cell, and a real sample's impurities, voids and surfaces are left out.", "known_error": "It narrowly missed our bar on 93 measured amorphous metals with under 40% of Mn, Fe and Co. It was about 10% low on average, and the root-mean-square error of the logarithm was 26% (32% among films), against 53% for one constant. By a split made afterwards, the 71 that are based on transition metals give 21% against 28%, with 83% of clearly different pairs in the right order, where our bar is 85%. All ten that measure over 300 µΩ cm came out at 0.4 to 0.7 of that. Only one of the 93 held nitrogen, and none was a boride or phosphide of an early transition metal.", "cautions": ["Some of these results are doubtful; see the notes after them."], "at_300_k_microohm_cm": 189.0, "at_other_broadenings_microohm_cm": {"0.05 eV": 206.0, "0.2 eV": 179.0, "0.4 eV": 172.0}, "notes_on_the_results": {"cautions": ["In this cell, the program found no broadening at which the conductivity is level at 300 K.", "Among the checked alloys that were calculated at 100 to 200 µΩ cm, one constant did as well as this method (22%), so a small difference from another such alloy may not be real."]}}, "density_of_states": {"method": "Our sums over the same levels, in r²SCAN without spin, by our plane-wave PAW DFT code, each broadened by exp(−x²/s²) with s = 0.15 eV, and counting both spins.", "known_error": "It wasn't checked against measurements. A measured Sommerfeld coefficient is larger than the bare one, by the electrons' coupling to vibrations and spins.", "at_the_fermi_level_per_ev_and_atom": 0.62}, "run_times": ["r²SCAN ground state and Kubo–Greenwood sums in our DFT code (100 atoms): 266 s on 16 vCPUs (AMD EPYC)."]}